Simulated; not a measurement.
{"material": "amorphous Si₇₀Ta₂₄Sc₆ oxide", "family": "silicate, aluminate and oxynitride glasses", "design": {"Al": 0, "Mg": 0, "Sr": 0, "La": 0, "Y": 0, "Sc": 6, "Ta": 24, "Ti": 0, "nitrogen": 0}, "nominal_atomic_percent": {"Si": 22.65, "Ta": 7.77, "Sc": 1.94, "O": 67.64}, "method": "A learned potential (a NEP fitted to r²SCAN) cooled 16 melts of about 400 atoms from 3888 K at 7 K/ps in LAMMPS. Anions were kept from pairing in the melts, and any percentage of N in the name is of the anions. The densities and neighbours are the potential's, at 300 K, over the 16 that stayed amorphous. The mean coordination counts the anions around a cation, which lie within 2.75 Å of Sc, 2.1 Å of Si and 2.6 Å of Ta. The neighbours are counted in the same way. The rest are means over small cells, which the potential quenched faster. r²SCAN in the DFT code relaxed the atoms without spin, in a cell whose volume the potential had set, and HSE06 was run on the result. A gap lies between a cell's highest filled and lowest empty levels at Γ, so tail and defect states count. The formation energy is from the elements' crystals and O₂ and N₂ molecules, with no correction. The quench is many orders of magnitude faster than any real melt's, and the glass has no hydrogen or pores, so a deposited film may be denser or lighter. This composition may crystallise or unmix when it is really melted.", "check_against_measurements": {"summary": "This method's density was compared with 56 measurements on bulk silicate, aluminate and oxynitride glasses, of which 23 were new after the potential's last refit. It was 4% low on average and 11% low at worst, in the only glass with Ta, and a change between two glasses was off by 3.7% (root mean square). Only one glass had Ti, and every one with nitrogen also had Mg, Sr, Sc, Y or La. The number density is the same quantity over the known mean mass, so it has the same errors. No deposited film was compared, and nor was any gap, formation energy or coordination number.", "properties": {"density": {"bar": "met", "least_change_taken_as_resolved": "8%"}, "number density": {"bar": "met", "least_change_taken_as_resolved": "8%"}}}, "density_g_per_cm3": {"mean": 3.413, "standard_error": 0.017}, "atoms_per_nm3": {"mean": 64.005, "standard_error": 0.286}, "mean_coordination": {"mean": 4.331, "standard_error": 0.006}, "formation_energy_ev_per_atom": {"mean": -2.953, "standard_error": 0.006}, "r2scan_gap_ev": {"mean": 3.967, "standard_error": 0.072}, "hse06_gap_ev": {"mean": 5.12, "standard_error": 0.081}, "each_glass_density_g_per_cm3": [3.459, 3.299, 3.386, 3.476, 3.32, 3.469, 3.489, 3.37, 3.327, 3.521, 3.382, 3.435, 3.401, 3.37, 3.506, 3.397], "neighbours": {"Sc": {"O": {"number": 5.0, "distance_angstrom": 2.113}}, "Si": {"O": {"number": 4.001, "distance_angstrom": 1.625}}, "Ta": {"O": {"number": 5.131, "distance_angstrom": 1.951}}}, "small_cells": {"asked": 6, "relaxed": 6, "with_hse06": 6, "whose_relaxation_ended_early": 0, "with_crystalline_order": 0}, "run_times": ["a learned potential's quench at 7 K/ps in LAMMPS, 4 melts to a run, 4 runs (399 to 402 atoms): 4,258 to 4,315 s each on 4 vCPUs (AMD EPYC).", "a learned potential's quench of 6 small cells in LAMMPS (80 atoms): 167 s on 4 vCPUs (AMD EPYC).", "r²SCAN relaxation, 6 runs (80 to 81 atoms): 61 to 147 s each on 16 vCPUs (AMD EPYC, Intel Xeon).", "r²SCAN single point, 6 runs (80 to 81 atoms): 7 to 14 s each on 16 vCPUs (AMD EPYC, Intel Xeon).", "HSE06 single point, 6 runs (80 to 81 atoms): 20 to 25 s each on 16 vCPUs (AMD EPYC, Intel Xeon)."]}